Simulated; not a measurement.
{"formula": "NbAl3", "space_group": "I4/mmm", "property": "vacancy", "of": {"defect": "Al vacancy", "site": ["Al", "2b", 0, 0, 0.5], "charge": 0}, "method": {"name": "r²SCAN supercell, relaxed in a fixed cell", "program": "dft", "known_error": "In 25 pure metals the vacancy's energy was 0.3 eV from the measured one on average and up to 1.1 eV off; no alloy or metallic compound was checked, and of magnetic compounds only two oxides, whose O vacancies were 0.3 and 0.9 eV too high."}, "notes": ["It is in a supercell of 64 atoms that repeats every 10.8 Å.", "In the compound the chemical potential of Al is at most its element's, and wherever it is lower, the vacancy costs less by as much.", "An element's sites are numbered in the order in which the structure lists them."], "structure": {"cell": {"a": 3.834, "c": 8.577}, "sites": [["Nb", "2a", 0, 0, 0], ["Al", "2b", 0, 0, 0.5], ["Al", "4d", 0, 0.5, 0.25]], "relaxed_in": "r²SCAN", "starting_structure": "a calculated one from the Materials Project"}, "values": {"formation_energy_with_its_atom_put_in_its_element_eV": 2.48, "the_same_with_no_atom_moved_eV": 2.67, "element_as": "fcc Al (space group Fm-3m)", "change_of_net_moment_muB": 0.0}, "ground_state": {"method": "r²SCAN", "program": "dft", "energy_above_hull_meV_per_atom": 0, "magnetic_order": "none"}, "notes_on_the_results": {"notes": ["Of the sites that DFT relaxed, the cheapest is Al1.", "Relaxing moves the nearest atoms: 4 Nb by 0.04 Å outwards on average; 8 Al by 0.06 Å inwards on average.", "A learned potential (PET-OMat) gave DFT its first guesses, and found no other low minimum by pushing the atoms around this vacancy. Also relaxed: Al2, 0.51 eV higher (its largest move is Al's 0.11 Å)."]}, "run_times": {"this_property": ["The learned potential PET-OMat, relaxations of a supercell with a vacancy (63 atoms, 2 defect positions): 31 s on 16 vCPUs (AMD EPYC).", "r²SCAN relaxation in a fixed cell, 3 runs (16 k-points): from 41 s (63 atoms, 3 steps) to 56 s (64 atoms, 4 steps) on 16 vCPUs, summing to 2.5 min.", "r²SCAN single point, 7 runs (63 atoms): from 10 s (16 k-points) to 67 s (16 k-points, spin-polarised) on 16 vCPUs, summing to 4.5 min.", "r²SCAN single point, 2 runs (4 atoms): 2 s (256 k-points) and 4 s (2,304 k-points) on 4 vCPUs (AMD EPYC).", "Together these used 2.0 vCPU-hours.", "Its runs, timed or not, include those on the perfect crystal, but not any shared ones behind its element's energy."]}}